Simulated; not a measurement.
{"material": "amorphous SiO₂/largely crystalline HfO₂ with an oxide layer of 50% Sc and 50% W", "family": "dipole layers between amorphous silica and largely crystalline hafnia", "design": {"dopant": "W", "codopant": "Sc", "share": 50}, "added_cations_1e14_per_cm2": {"Sc": 3.63, "W": 3.63}, "method": "Learned potentials made this structure. NEP89 quenched the two films, and PET-MAD relaxed them, and then, with every mass set to 25 u, melted the middle of the stack at 5000 K, held it at 3200 K for 4.5 ps, cooled it to 1400 K in 9 ps and then to 100 K, and relaxed it. r²SCAN at 500 eV (PAW, Γ point, dipole correction) then relaxed it for up to 12 steps, towards 0.12 eV/Å. Atoms tagged 0 stayed where the potentials put them, and those tagged 2 moved as one body. The undoped stacks' and crystalline oxides' values were calculated beforehand in the DFT code, with the same PAW files. A threshold shift is the vacuum step of a blank, which is the same stack with a layer of HfO₂, less this stack's.", "check_against_measurements": "This method missed its check: for six elements, differences between mean shifts were 0.32 V off, where 0.25 was allowed and predicting no change gives 0.44. That supports a large change's direction, and not its size. The other quantities are unchecked. Measured with Sc alone, in other stacks: −0.05 V for a whole film of its oxide, with fixed charge taken out (Adachi et al., ECS Transactions 11(4), 157, 2007). No measured shift was compared for W.", "limits": "There is no silicon channel, gate metal or fixed charge, and the layer was put at the interface by hand. The potentials have no explicit long-range electrostatics. PET-MAD's energies favour large dipoles more than r²SCAN's do, so it probably exaggerates differences between layers. The slab's free faces can set its gap. The melt's height is fixed by an assumed volume for each oxide, which the added thickness mostly repeats.", "note": "This is one small glass. Its step scatters from glass to glass by 0.6 to 1.2 V, depending on the layer, so only the mean of many is a prediction. A state's shares are as the DFT code divides it among the atoms, and another division would give other shares.", "zero_of_the_shifts": "The blank only adds HfO₂ to HfO₂, which should shift nothing, yet its vacuum step lies 0.26 ± 0.05 V from that of the stack with no layer, for an unknown cause. So the zero of these shifts is unsure by about that much, and those from the blank were mostly more negative than the measured ones. This layer's mean shift is negative from the blank and positive from the stack with no layer, so the calculation doesn't show which way it moves a threshold.", "threshold_shift_of_all_cells_V": {"mean": -0.121, "standard_error": 0.074, "cells": 128, "mean_from_the_stack_with_no_layer": 0.144}, "r2SCAN": {"vacuum_step_hafnia_less_silica_eV": 0.093, "slab_gap_eV": 2.307, "highest_filled_state_shares": {"O": 0.96, "Si": 0.0, "Hf": 0.04, "W": 0.0, "Sc": 0.0}, "lowest_empty_state_shares": {"O": 0.4, "Si": 0.02, "Hf": 0.0, "W": 0.55, "Sc": 0.02}, "threshold_shift_V": -1.369, "largest_force_left_eV_per_angstrom": 0.068, "dopants": {"Sc": {"effective_coordination_number": 5.66, "oxygen_bond_angstrom": 2.1, "share_of_its_oxygens_on_Si": 0.19, "share_of_its_oxygens_on_Hf": 0.52}, "W": {"effective_coordination_number": 4.98, "oxygen_bond_angstrom": 1.856, "share_of_its_oxygens_on_Si": 0.32, "share_of_its_oxygens_on_Hf": 0.36}}, "Si_O_Si_bridges": 41, "oxygens_on_one_Si": 14, "O_O_bonds": 0}, "structure_from_the_learned_potentials": {"cell_angstrom": [10.5, 10.5, 30.0], "elements": "O O O O O O Si O Si Si Si O O O O O Si Si Si O O O O O O Si Si Si O O O Si O O O O Si O O O O Si O O O O Si Si O O Si Si O O Si O O O O O Si Si Si Si O O O Si O O O Si O O Hf O O Hf Hf Hf O O O Hf O O O O Hf O O O Hf O O Hf O O O O Hf O Hf O O Hf O O O O O O Hf Hf Hf O Hf Hf O O O Hf Hf O Hf O O O Hf O Hf O O O O O O O O Hf Hf O O Hf O O O W Sc O O O O W O O O O O W O Sc O Sc O O Sc W O O", "tags": "01000110010010111010110110011101111010000110111101110000110000011010101022221112112112212212212122211122122221112211111112221112121121212122221111111111111111111111111111", "positions_angstrom": [[2.609, 7.785, 8.404], [6.384, 4.355, 13.747], [5.663, 5.964, 8.621], [4.306, 8.141, 6.456], [8.296, 1.01, 6.293], [6.57, 8.801, 11.326], [9.472, 2.823, 11.514], [8.242, 5.737, 7.616], [5.286, 4.387, 8.555], [2.518, 8.536, 11.908], [10.488, 8.053, 6.57], [6.395, 3.799, 7.546], [5.556, 1.291, 17.157], [2.153, 3.563, 5.836], [4.926, 3.697, 10.02], [8.942, 9.514, 10.191], [5.97, 5.662, 14.61], [8.825, 5.439, 6.13], [1.276, 7.396, 9.234], [3.838, 4.085, 7.893], [3.901, 1.534, 9.009], [4.426, 6.095, 14.376], [0.274, 1.742, 6.126], [8.423, 3.248, 12.649], [5.519, 10.231, 13.378], [6.728, 1.001, 6.623], [0.624, 3.317, 6.37], [2.93, 9.117, 16.444], [7.835, 7.064, 9.815], [8.882, 1.587, 10.653], [6.477, 1.127, 8.251], [5.23, 0.584, 9.159], [0.226, 6.164, 16.978], [5.545, 0.527, 10.743], [6.933, 1.946, 14.573], [6.797, 8.0, 7.64], [0.822, 4.234, 9.442], [1.538, 8.068, 6.052], [9.853, 0.628, 8.32], [2.889, 5.972, 6.381], [6.051, 10.086, 6.199], [2.916, 6.625, 14.445], [0.299, 2.36, 12.381], [4.785, 4.361, 5.476], [0.727, 0.564, 10.611], [2.167, 3.501, 9.978], [3.578, 2.735, 10.044], [9.74, 0.406, 9.917], [9.567, 6.902, 5.832], [1.084, 5.816, 9.491], [5.401, 9.798, 11.838], [8.001, 8.342, 10.791], [9.976, 4.324, 5.8], [4.895, 9.647, 8.521], [7.15, 6.618, 8.433], [6.222, 2.207, 5.639], [2.626, 7.434, 13.068], [1.529, 8.082, 10.692], [7.487, 4.775, 5.367], [0.604, 3.731, 7.924], [3.409, 4.463, 6.359], [5.507, 8.925, 7.202], [6.265, 3.812, 5.925], [7.603, 3.322, 14.073], [3.995, 9.021, 11.469], [0.049, 7.833, 8.222], [10.071, 3.908, 10.446], [2.859, 7.511, 6.821], [8.726, 7.718, 12.085], [9.984, 9.557, 6.221], [9.768, 0.89, 15.255], [9.77, 0.587, 6.713], [8.887, 3.568, 22.619], [1.894, 8.819, 22.626], [7.138, 10.232, 23.104], [3.638, 1.173, 24.633], [10.181, 5.093, 20.873], [3.822, 0.66, 18.316], [10.171, 5.897, 19.032], [5.389, 2.32, 24.207], [0.702, 3.226, 16.206], [3.893, 4.734, 20.84], [3.643, 8.864, 24.584], [2.823, 5.855, 19.583], [10.351, 2.158, 20.34], [1.891, 6.097, 22.816], [7.14, 6.423, 24.628], [5.421, 9.822, 18.899], [7.139, 4.982, 23.103], [1.89, 3.569, 22.622], [6.051, 7.705, 16.988], [5.392, 3.566, 22.62], [3.639, 10.232, 23.108], [1.23, 7.191, 19.561], [8.889, 8.817, 22.622], [5.242, 8.705, 20.556], [0.141, 6.423, 24.631], [5.388, 0.845, 22.819], [7.14, 1.174, 24.629], [9.802, 9.188, 17.078], [8.914, 3.472, 20.563], [2.651, 1.843, 17.265], [8.888, 2.32, 24.204], [3.641, 3.614, 24.578], [1.576, 9.801, 15.875], [1.892, 7.568, 24.208], [1.89, 0.846, 22.818], [0.139, 1.174, 24.631], [3.641, 6.421, 24.629], [1.51, 4.434, 18.99], [8.83, 7.282, 15.691], [3.532, 7.596, 20.452], [0.14, 10.234, 23.107], [3.64, 4.982, 23.103], [8.897, 9.184, 20.455], [7.052, 9.851, 20.988], [0.08, 4.832, 15.504], [1.14, 2.377, 18.908], [7.177, 4.698, 21.034], [2.155, 0.766, 19.56], [6.057, 4.31, 18.567], [5.39, 7.569, 24.204], [1.89, 2.32, 24.206], [0.139, 8.865, 24.582], [6.691, 0.931, 18.872], [3.723, 9.997, 21.008], [4.843, 1.878, 19.607], [8.89, 0.844, 22.816], [2.056, 9.129, 20.233], [5.388, 8.817, 22.62], [5.943, 0.381, 15.322], [4.015, 6.031, 18.006], [5.39, 6.094, 22.814], [7.515, 9.957, 16.12], [7.137, 8.865, 24.579], [2.717, 7.616, 15.78], [7.14, 3.616, 24.581], [7.288, 2.247, 20.247], [0.137, 3.616, 24.578], [0.139, 4.984, 23.104], [8.89, 7.569, 24.208], [8.89, 6.096, 22.817], [0.215, 9.783, 20.888], [5.579, 3.584, 20.478], [0.079, 1.138, 17.693], [10.336, 8.238, 14.007], [2.119, 1.543, 13.907], [1.73, 1.183, 12.218], [0.383, 8.049, 15.906], [9.02, 7.589, 19.374], [6.119, 5.189, 16.16], [4.216, 9.954, 16.031], [8.265, 10.108, 18.717], [5.86, 6.216, 17.981], [6.976, 6.837, 14.034], [7.841, 6.043, 17.842], [2.839, 9.189, 18.093], [1.845, 9.88, 12.575], [9.242, 4.052, 18.583], [9.118, 0.45, 16.821], [3.241, 1.892, 11.474], [8.031, 8.107, 17.418], [8.552, 3.926, 15.318], [1.349, 1.401, 15.834], [6.036, 7.047, 19.591], [1.745, 5.552, 14.646], [7.681, 4.009, 17.259], [8.878, 7.138, 13.83], [8.02, 1.845, 17.436], [9.653, 5.578, 13.652]]}, "structure_after_r2SCAN": {"cell_angstrom": [10.5, 10.5, 30.0], "elements": "O O O O O O Si O Si Si Si O O O O O Si Si Si O O O O O O Si Si Si O O O Si O O O O Si O O O O Si O O O O Si Si O O Si Si O O Si O O O O O Si Si Si Si O O O Si O O O Si O O Hf O O Hf Hf Hf O O O Hf O O O O Hf O O O Hf O O Hf O O O O Hf O Hf O O Hf O O O O O O Hf Hf Hf O Hf Hf O O O Hf Hf O Hf O O O Hf O Hf O O O O O O O O Hf Hf O O Hf O O O W Sc O O O O W O O O O O W O Sc O Sc O O Sc W O O", "tags": "01000110010010111010110110011101111010000110111101110000110000011010101022221112112112212212212122211122122221112211111112221112121121212122221111111111111111111111111111", "positions_angstrom": [[2.609, 7.785, 8.404], [6.437, 4.229, 13.623], [5.663, 5.964, 8.621], [4.306, 8.141, 6.456], [8.296, 1.01, 6.293], [6.579, 8.764, 11.256], [9.546, 2.783, 11.459], [8.242, 5.737, 7.616], [5.286, 4.387, 8.555], [2.547, 8.511, 11.867], [10.488, 8.053, 6.57], [6.395, 3.799, 7.546], [5.73, 1.216, 17.021], [2.153, 3.563, 5.836], [4.948, 3.679, 10.006], [8.947, 9.491, 10.137], [6.086, 5.562, 14.468], [8.825, 5.439, 6.13], [1.277, 7.393, 9.231], [3.838, 4.085, 7.893], [3.915, 1.539, 8.953], [4.558, 6.015, 14.193], [0.274, 1.742, 6.126], [8.484, 3.215, 12.549], [5.544, 10.161, 13.309], [6.728, 1.001, 6.623], [0.624, 3.317, 6.37], [3.094, 8.995, 16.332], [7.86, 7.035, 9.797], [8.932, 1.552, 10.618], [6.477, 1.127, 8.251], [5.231, 0.585, 9.147], [0.42, 6.054, 16.821], [5.569, 0.522, 10.717], [7.071, 1.837, 14.448], [6.797, 8.0, 7.64], [0.853, 4.233, 9.433], [1.538, 8.068, 6.052], [9.853, 0.628, 8.32], [2.889, 5.972, 6.381], [6.051, 10.086, 6.199], [3.047, 6.521, 14.315], [0.379, 2.328, 12.314], [4.785, 4.361, 5.476], [0.769, 0.49, 10.571], [2.196, 3.498, 9.955], [3.597, 2.722, 10.016], [9.776, 0.363, 9.905], [9.567, 6.902, 5.832], [1.11, 5.812, 9.464], [5.415, 9.762, 11.773], [8.025, 8.321, 10.762], [9.976, 4.324, 5.8], [4.895, 9.647, 8.521], [7.15, 6.618, 8.433], [6.222, 2.207, 5.639], [2.722, 7.37, 12.968], [1.518, 8.072, 10.68], [7.487, 4.775, 5.367], [0.604, 3.731, 7.924], [3.409, 4.463, 6.359], [5.507, 8.925, 7.202], [6.265, 3.812, 5.925], [7.681, 3.24, 13.967], [3.999, 9.022, 11.374], [0.049, 7.833, 8.222], [10.101, 3.897, 10.409], [2.859, 7.511, 6.821], [8.806, 7.714, 12.014], [9.984, 9.557, 6.221], [9.948, 0.767, 15.076], [9.77, 0.587, 6.713], [9.094, 3.436, 22.43], [2.102, 8.687, 22.437], [7.345, 10.1, 22.915], [3.845, 1.041, 24.444], [10.377, 4.978, 20.689], [3.994, 0.534, 18.209], [10.355, 5.791, 18.865], [5.596, 2.188, 24.018], [0.838, 3.119, 16.034], [4.091, 4.614, 20.663], [3.85, 8.732, 24.395], [2.996, 5.736, 19.441], [10.527, 2.036, 20.168], [2.098, 5.965, 22.627], [7.348, 6.291, 24.439], [5.614, 9.694, 18.705], [7.346, 4.85, 22.914], [2.097, 3.437, 22.433], [6.2, 7.589, 16.808], [5.6, 3.434, 22.431], [3.846, 10.1, 22.918], [1.404, 7.076, 19.407], [9.096, 8.685, 22.433], [5.435, 8.588, 20.377], [0.348, 6.291, 24.442], [5.595, 0.713, 22.63], [7.347, 1.042, 24.44], [9.951, 9.064, 16.875], [9.1, 3.358, 20.384], [2.842, 1.745, 17.135], [9.096, 2.188, 24.015], [3.848, 3.483, 24.389], [1.75, 9.68, 15.742], [2.099, 7.436, 24.019], [2.097, 0.715, 22.629], [0.346, 1.043, 24.442], [3.848, 6.289, 24.44], [1.698, 4.315, 18.828], [8.996, 7.106, 15.548], [3.725, 7.471, 20.292], [0.347, 10.102, 22.918], [3.847, 4.85, 22.913], [9.088, 9.068, 20.273], [7.24, 9.744, 20.79], [0.217, 4.727, 15.352], [1.318, 2.263, 18.759], [7.372, 4.582, 20.841], [2.324, 0.659, 19.408], [6.208, 4.197, 18.395], [5.598, 7.437, 24.015], [2.097, 2.188, 24.017], [0.346, 8.733, 24.393], [6.877, 0.809, 18.715], [3.929, 9.886, 20.797], [5.042, 1.745, 19.466], [9.097, 0.712, 22.627], [2.236, 8.982, 20.097], [5.595, 8.685, 22.43], [6.083, 0.292, 15.234], [4.167, 5.92, 17.854], [5.598, 5.962, 22.625], [7.67, 9.849, 15.958], [7.344, 8.734, 24.39], [2.884, 7.496, 15.658], [7.347, 3.484, 24.391], [7.486, 2.134, 20.064], [0.344, 3.484, 24.388], [0.346, 4.852, 22.915], [9.097, 7.437, 24.018], [9.098, 5.964, 22.627], [0.398, 9.654, 20.709], [5.77, 3.464, 20.31], [0.264, 0.997, 17.527], [10.497, 8.102, 13.879], [2.248, 1.532, 13.818], [1.788, 1.132, 12.168], [0.572, 7.924, 15.765], [9.203, 7.488, 19.174], [6.233, 5.08, 16.012], [4.374, 9.854, 15.95], [8.471, 10.002, 18.536], [6.005, 6.103, 17.812], [7.12, 6.703, 13.894], [7.988, 5.934, 17.664], [2.984, 9.056, 17.97], [1.884, 9.838, 12.567], [9.411, 3.948, 18.402], [9.292, 0.334, 16.645], [3.289, 1.853, 11.412], [8.185, 7.986, 17.255], [8.655, 3.85, 15.174], [1.53, 1.292, 15.744], [6.23, 6.934, 19.415], [1.893, 5.432, 14.494], [7.828, 3.891, 17.126], [9.03, 7.011, 13.706], [8.205, 1.73, 17.261], [9.823, 5.464, 13.468]]}, "run_times": ["melt and quench of 2 cells with the learned potential PET-MAD, 64 runs (170 atoms): 4,254 to 5,451 s each on 4 vCPUs (AMD EPYC).", "r²SCAN relaxation, 128 runs (170 atoms): 150 to 1,060 s each on 16 vCPUs (AMD EPYC, Intel Xeon).", "HSE06 single point, 4 runs (170 atoms): 448 to 1,343 s each on 16 vCPUs (AMD EPYC, Intel Xeon)."]}